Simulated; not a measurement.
{"formula": "ZnIn2CrO6", "space_group": "P1", "property": "lattice thermal conductivity", "of": {"temperature_K": 600}, "method": {"name": "the phonons' Boltzmann equation with three-phonon, four-phonon and isotope scattering but none by spins, and wave-like tunnelling between branches, on forces from r²SCAN+U", "program": "The DFT code, phono3py 4.13 and FourPhonon 1.3, with our own scripts for the force constants", "known_error": "In our test of r²SCAN near 300 K on 7 crystals with such strongly damped phonons, it was typically a factor of 1.4 from the measured value, and mostly too low. None of those was a metal or a magnet, or held hydrogen."}, "notes": ["The crystal is taken as perfectly ordered, and any mixing of its elements on one kind of site, as in a solid solution, would usually lower the conductivity, and greatly if their masses differ widely.", "The conductivity is a mean over directions, for the perfect lattice as it is at 0 K, whether or not that survives to this temperature.", "The force constants were fitted to the forces in 296 randomly displaced supercells, with Born charges found by perturbation theory with PBEsol+U, on the crystal as relaxed in that, with a U of 2.8 eV on Cr.", "The forces are those of the ferromagnetic state that was calculated, at 0 K. Heat that the spins carry is left out, and so is their scattering of phonons. That scattering would lower the lattice's part, above all where the spins are disordered. In our test at 300 K, MnF₂, MnO and MnTe, and NiO and Fe₂O₃ with a U, came out at 0.7 to 1.4 times their measured conductivities, but Cr₂O₃ at 3.4 times.", "The strongest bonds set the cubic forces' share, which says little of a loosely held atom.", "The carriers' medians are weighted by the heat that each mode carries, and that of the free path needn't be the product of the other two. These medians follow whichever modes still carry the heat, so more scattering can raise them.", "Branches are counted from the lowest at each wavevector.", "The phonons' mesh has 1,089 wavevectors, and a listed mode's share of the heat is that of all its equivalent wavevectors together. The modes nearest Γ also stand for the longer waves that the mesh misses, so their shares, and those of the lowest frequencies, depend on the mesh.", "Tunnelling between branches is in the conductivity, and is left out of the shares of the heat and of the medians.", "An element's sites are numbered in the order in which the structure lists them.", "The heat capacity and the diffusivity too are the vibrations' alone.", "Wavevectors q are in the reciprocal axes of the conventional cell.", "The remaining notes are on the crystal's structure and ground state.", "r²SCAN+U can choose the wrong magnetic order, or give one to a crystal that really has none."], "caution": "Some of these results are doubtful; see the notes after them.", "values": {"conductivity_W_per_m_K": 2.7, "conductivity_by_axis_W_per_m_K": {"a": 2.7, "b": 2.7, "c": 2.6}, "principal_conductivities_W_per_m_K": [2.6, 2.7, 2.8], "isotopically_pure_conductivity_W_per_m_K": 2.7, "conductivity_in_100_nm_grains_W_per_m_K": 2.2, "conductivity_by_axis_within_one_100_nm_grain_W_per_m_K": {"a": 2.2, "b": 2.2, "c": 2.2}, "frequency_below_which_heat_is_carried_in_100_nm_grains_cm-1": {"50%": 68, "90%": 201}, "percent_of_heat_by_the_lowest_three_branches_in_100_nm_grains": 77, "lattice_thermal_diffusivity_mm2_per_s": 0.79, "isochoric_heat_capacity_MJ_per_m3_K": 3.43, "heat_carriers": {"median_free_path_nm": 17, "median_speed_km_per_s": 3.0, "median_lifetime_ps": 5.1, "percent_of_heat_capacity_that_carries_half_the_heat": 0.48}, "frequency_below_which_heat_is_carried_cm-1": {"50%": 56, "90%": 159}, "percent_of_heat_by_frequency_cm-1": {"0 to 50": 45, "50 to 100": 35, "100 to 150": 9, "150 to 200": 3, "200 to 250": 2, "250 to 300": 1, "300 to 350": 1, "over 350": 5}, "percent_of_heat_by_branch": {"1": 24, "2": 38, "3": 20, "4": 2, "5": 3, "6": 2, "7 to 30": 11}, "modes_that_carry_the_most_heat": [{"branch": 2, "at": "q = (0, 1/11, 0)", "equivalent_wavevectors": 2, "frequency_cm-1": 28, "speed_km_per_s": 3.6, "lifetime_ps": 40, "percent_of_heat": 2.8}, {"branch": 3, "at": "q = (0, 0, 1/9)", "equivalent_wavevectors": 2, "frequency_cm-1": 46, "speed_km_per_s": 5.6, "lifetime_ps": 13, "percent_of_heat": 2.4}, {"branch": 1, "at": "q = (0, 1/11, 0)", "equivalent_wavevectors": 2, "frequency_cm-1": 27, "speed_km_per_s": 3.3, "lifetime_ps": 39, "percent_of_heat": 2.3}, {"branch": 3, "at": "q = (1/11, 0, 0)", "equivalent_wavevectors": 2, "frequency_cm-1": 46, "speed_km_per_s": 6.3, "lifetime_ps": 9.4, "percent_of_heat": 2.1}, {"branch": 3, "at": "q = (1/11, −1/11, 0)", "equivalent_wavevectors": 2, "frequency_cm-1": 48, "speed_km_per_s": 6.7, "lifetime_ps": 7.6, "percent_of_heat": 1.9}, {"branch": 1, "at": "q = (1/11, 0, −1/9)", "equivalent_wavevectors": 2, "frequency_cm-1": 28, "speed_km_per_s": 3.2, "lifetime_ps": 33, "percent_of_heat": 1.8}, {"branch": 2, "at": "q = (1/11, −1/11, 1/9)", "equivalent_wavevectors": 2, "frequency_cm-1": 33, "speed_km_per_s": 3.6, "lifetime_ps": 26, "percent_of_heat": 1.8}, {"branch": 2, "at": "q = (1/11, 0, −1/9)", "equivalent_wavevectors": 2, "frequency_cm-1": 31, "speed_km_per_s": 3.5, "lifetime_ps": 26, "percent_of_heat": 1.7}], "heat_capacity_weighted_anharmonic_linewidth_percent_of_frequency": 5.6, "cubic_forces_at_classical_thermal_displacements_percent_of_harmonic": 23, "four_phonon_percent_of_heat_carrying_phonons_scattering": 15, "tunnelling_percent_of_conductivity": 22}, "structure": {"cell": {"a": 5.222, "b": 5.298, "c": 5.549, "alpha": 117.96, "beta": 90.87, "gamma": 119.04}, "sites": [["Zn", "1a", 0, 0, 0], ["In", "1a", 0.2329, 0.4644, 0.6732], ["In", "1a", 0.7437, 0.4678, 0.185], ["Cr", "1a", 0.5258, 0.0393, 0.549], ["O", "1a", 0.1799, 0.9579, 0.3493], ["O", "1a", 0.3216, 0.9576, 0.8336], ["O", "1a", 0.4456, 0.6095, 0.37], ["O", "1a", 0.6406, 0.5238, 0.8294], ["O", "1a", 0.803, 0.2002, 0.3424], ["O", "1a", 0.9044, 0.2229, 0.8379]], "relaxed_in": "r²SCAN+U (U = 1 eV on Cr)", "starting_structure": "a calculated one from the Alexandria database"}, "ground_state": {"method": "r²SCAN+U", "program": "dft", "energy_above_hull_meV_per_atom": 93, "magnetic_order": "ferromagnetic"}, "notes_on_the_results": {"notes": ["The direction of the lowest principal value lies 18° from c.", "The conductivity would be 14% higher without four-phonon scattering, and unchanged in the relaxation-time approximation.", "Our own correction for the longest sound waves, which phono3py's mesh samples poorly, gives 12% of the conductivity.", "The grains' walls are taken to scatter every phonon. The conductivity in grains includes 0.58 W/(m K) of tunnelling, which was calculated again with the walls' scattering added to the modes' widths. The values by axis within one grain include tunnelling.", "Tunnelling isn't calculated again for the mean values without four-phonon scattering and with one isotope of each element, but is held at 0.58 W/(m K).", "By the fitted force constants, the lowest optical mode at Γ is 115 cm⁻¹, with 52% of its kinetic energy on Zn, 32% on In (21% on In2 and 10% on In1) and 11% on O; and the lowest mode of the waves that double the cell, at q = (1/2, 1/2, 0), is 80 cm⁻¹, with 47% of its kinetic energy on In (31% on In1 and 16% on In2), 38% on Zn and 10% on O. A mode can be low because its atoms are heavy, so these shares needn't show which atom is held most loosely.", "At 600 K its phonons are strongly damped. Heat then also shifts their frequencies, which is left out, and can change the value by a third or more.", "A separate calculation of its harmonic spectrum, by frozen waves, found no imaginary mode at its own wavevectors.", "The remaining notes are on the crystal's structure and ground state.", "In our tests on oxides of tetravalent or pentavalent Cr, so narrow a gap in r²SCAN with a U was typically a quarter of HSE06's. So it may be several times too narrow, though the only one that we could set against measurement was too wide."]}, "run_times": {"this_property": ["Drawing of randomly displaced supercells: 4 s on 4 vCPUs (AMD EPYC).", "r²SCAN+U single point, 300 runs (spin-polarised): from 10 s (30 atoms, 18 k-points) to 2.2 min (50 atoms, 12 k-points) on 16 vCPUs, summing to 2.8 h.", "PBEsol+U single point, 4 runs (10 atoms, spin-polarised): from 12 s (48 k-points, light settings) to 26 s (100 k-points) on 4 vCPUs, summing to 64 s.", "PBEsol+U single point (10 atoms, 384 k-points, spin-polarised): 28 s on 16 vCPUs (Intel Xeon).", "PBEsol+U search for the lowest filling of the orbitals, 2 runs (10 atoms, 3×3×3 k-mesh, spin-polarised, light settings): 11 to 66 s each on 4 vCPUs (Intel Xeon).", "PBEsol+U relaxation, 2 runs (10 atoms, spin-polarised): 37 s (7×7×7 k-mesh, 2 steps) and 38 s (210 k-points, 8 steps) on 16 vCPUs (Intel Xeon).", "PBEsol+U single point with band energies, 3 runs (10 atoms, 7×7×7 k-mesh, spin-polarised): from 33 s (bands at 507 k-points) to 39 s (bands at 67 k-points) on 16 vCPUs (Intel Xeon), summing to 1.8 min.", "PBEsol+U DFPT permittivity and Born charges with their ground state (10 atoms, 7×7×7 k-mesh, further k-points of its own for the field's response, spin-polarised): 5.4 min on 16 vCPUs (Intel Xeon).", "phono3py and FourPhonon, phonon Boltzmann transport with three-phonon scattering and randomly sampled four-phonon processes, after a fit of force constants to given forces (10 atoms, 1,089 three-phonon q-points): 23 min on 16 vCPUs (AMD EPYC).", "Together these used 54 vCPU-hours."]}}